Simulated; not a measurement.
{"film": "Ir", "face": "Ir(111)", "precursor": "IrH(CO)4", "co_reactants": ["HCOOH"], "about": "A calculated cycle of thermal atomic layer deposition (ALD), in growth on one face of the film itself, so it says nothing of nucleation on another material. Its values are calculated, and use a measurement only where they say so. The precursor and the process may never have been tried, and volatility wasn't calculated. * marks an adsorbed species, (g) a gas and (s) a solid. Formulas show which atoms are joined, and no multiple bonds.", "caveat": "In rev-vdW-DF2's tests of this slab with Cl, CO and an adatom, a finer k-mesh than the energies' moved an energy of adsorption by up to 0.02 eV (1.0%), a wider cell (where the site was the same) by 0.05 eV (2.3%), and more held layers by 0.06 eV (2.9%), where the percentages are of those energies' mean size.", "series": ["Thermal ALD on Ir(111) with HCOOH, in which the metal's precursor changes", "Thermal ALD on Ir(111) from IrH(CO)4, in which the co-reactant changes", "Thermal ALD from IrH(CO)4 and HCOOH, in which the film or its face changes"], "conditions": "IrH(CO)4 at 10 Pa for 2 s, then HCOOH at 100 Pa for 10 s, each followed by 5 s in vacuum.", "method": {"slab": "The slab was cut from the crystal at rev-vdW-DF2's lattice (a = 3.859 Å), and is 11.1 Å thick, with its lowest 67% of atoms held.", "dft": "Plane-wave PAW DFT in our DFT code. Each adsorbed fragment and each step was calculated alone on a slab about 11 to 14 Å wide. Learned potentials proposed poses and paths, and rev-vdW-DF2 gave the structures and the adsorbates' harmonic vibrations. r²SCAN+rVV10, optB88-vdW and RPBE are single points on those. optB88-vdW is close kin to rev-vdW-DF2, so their agreement shows little. RPBE has no dispersion, and can leave a molecule unbound on those structures, which acts as a false barrier to its landing, so its kinetics means little for bulky precursors.", "network": "The steps were listed by rule: the loss of each ligand, the scissions of small fragments, chosen transfers of H and of ligands, and the ways to volatile products. A step outside that list may be faster. A metal complex or silane that any of our cycles doses is taken only in the pose in which it lands, even where a step makes it on the face. Some have a form that is lower by 0.2 to about 2 eV, so such a step can be far too slow. No step here joins C* to C2*, which can matter. ", "rates": "Harmonic transition-state theory, on the adsorbates' own modes less a saddle's lowest, with those under 50 cm⁻¹ raised to that, and ideal gases with their full entropy. There's no tunnelling, and equivalent paths count once. Diffusion and a molecule's landing in its adsorbed state are assumed to have no barrier. An atom joins or leaves a solid, with no barrier, as a bare adatom. On a flat face a lone one usually lies well above the solid, so the last ligand may leave more easily at a real step or island. A metal atom can also do so with one of the face's O, as at a kink, and in a further run with one halogen. Either can give etching, which may or may not be real. Where DFT's layers of a compound film's own elements, or of Al or Zn, gather into islands, atoms also pass straight between those and the solids, which can speed etching as well as growth, though a step's values are a lone adatom's. Other atoms first have to leave theirs.", "simulation": "Our own mean-field rate equations, with 15 sites a nm² and nothing fitted to measurements, ran from the clean face for up to 100 cycles. Residues can go on building up for thousands, so even a growth that isn't marked as still changing may later fall, or stop. By-products never return, one with a metal, Si or B but no C or H leaves no faster than its vapour pressure in that functional allows (where it isn't also a reactant, and the calculated solids and 100 Pa of O2 can make it up; RPBE's is often many powers of ten above the others', and can give false etching), and the face keeps its structure. In a cycle, residues stay on top and block the face, and a solid that their chemical potentials favour is only noted. The precursor was also run by itself, on the steps that all its cycles on this face share, and once more with its metal's carbides, nitrides, oxides and phosphides free to grow and one atomic layer of the film within reach. Any carbon of its own can also become graphite, with no barrier, in a third such run, and in no other. In those three its own O, and its N except on a nitride, are crowded as its other fragments are. No other solid has a surface of its own, so the model can miss the growth of an oxide that ends a real window. The cycles ended sooner only where they repeated exactly, or were very slow to integrate. Any others are marked as still changing if their deposit varied by over 5% plus 0.005 atoms a nm² in the last 30, unless they swing. A swing's mean can depend on the time steps. Bare foreign adatoms that are under 1e-20 a site name no solid, unless the face also holds islands of them, or bare carbon chains.", "crowding": "A fragment's binding weakens as in DFT's layers of it, or of one with the same two or more atoms other than H, and steeply beyond the densest, which a small cell can make too sharp for a large ligand. Any other, and NH3, is raised by the layer's spreading pressure times its van der Waals footprint, and if it's volatile by at most its binding. Any attraction in DFT's layers is left out, unless single atoms gather into islands. A gas with a calculated vapour pressure counts as volatile above 1e-4 Pa, a sharp switch that can itself start or stop the growth. Only this cycle's own layers lend their curves, so another cycle on this face may crowd the same fragment differently. A molecule that may lie on top of the layer takes almost no room, so one that evaporates slowly can pile up past a layer. A metal complex's saddle is raised as its reactants are, and any other by the mean of its two sides. There are no hydrogen bonds between unlike species, so NH3 and H2O are hindered too much. In 5678 of our rev-vdW-DF2 calculations of a fragment or a saddle in a layer of another, made after this rule was chosen, the mean rise was 0.52 eV, and 0.80 eV by this rule, whose mean error was 0.50 eV (77% of the rises' mean size). 40% of those layers were of O, CO, Cl or F, and 75% on pure metals. A full layer can jam, since a step's products need their whole size in it, which can give a false lack of growth. Growth can be very sensitive to those sizes: making one residue 7% smaller cut one cycle's a hundredfold, and giving fragments that differ only in H their own sizes, in place of one, moved some onsets by over 200 K, in several functionals alike. The model also assumes that H crowds only H, that bare metal atoms crowd only each other, that a co-reactant's own O, N, halogen, Si, B, Al or Zn species crowd only each other (but for O beside a halide or oxide precursor), and that all the rest crowd each other. In DFT's layers those groups do crowd each other. The assumption stands in for a real layer's defects and for reactions on top of it, so the groups' amounts can add up to more than a real face holds. One further run has a single group."}, "checks_against_measurements": ["This model missed our pass mark against published processes (70% of each outcome right, and temperatures within 50 K, better than guessing their median and 75% in order). So did an earlier version, whose cases guided its changes. It ran at its own doses, on flat faces, and is fitted to no case, but wasn't built blind to any. Growth counted, self-limited or not, at any temperature that the paper tried, unless one foreign solid stayed favoured. The figures are rev-vdW-DF2's. Its new cases are too few for a pass. Of 6 processes that grew the metal, it grew it in 3, but all of those are just old cases with one more dose. In 6 that grew an oxide or a nitride, it grew no metal, but nothing else either. For 7 precursors, its temperatures of decomposition were a mean 219 K from the published ones (42% of the absolute temperature; +162 K with its sign), or 120 K (23%; +40 K) if their carbon can become graphite, against 85 K for guessing their median. Many of the published ones are only upper bounds, and one is disputed. On the old cases, which are no test of the changes, it grew the metal in 19 of the 24 that did (RPBE in 4, and rev-vdW-DF2 in 2 if every adsorbate crowds every other), and wrongly in 3 of the 11 that didn't. It was off by 78 K (16%; +58 K) in 18 lowest reported temperatures of growth, against 47 K for guessing, and by 267 K (50%; +255 K) in 8 of decomposition, or 126 K (24%; +37 K) with graphite, against 86 K. Temperatures outside 50 to 650 °C count as those ends, and without graphite 9 of the 15 precursors didn't decompose below 650 °C. Most of the processes that grew the metal burn the ligands of Ru, Rh or Ir, and none confirms the model's growth from a chloride, or of a silicide or an aluminide.", "Against the tabulated enthalpies of 26 whole reactions of 12 precursors (halides, carbonyls and RuO₄), for each molecule of precursor, the mean absolute error was 1.57 eV (47% of the mean size) in rev-vdW-DF2, 1.59 (47%) in r²SCAN+rVV10, 1.94 (57%) in optB88-vdW and 1.76 (52%) in RPBE. Every one was too far uphill in every method, so the methods' spread doesn't show this error. VASP repeated three of them in all but RPBE, and was a further 0.05 to 0.36 eV uphill (2% to 13% of the error). In rev-vdW-DF2, 93 differences between them of over 0.3 eV (5.1 on average) were 15% off, and 95% had the right sign. So rev-vdW-DF2 missed our pass mark (0.5 eV and 15%). For 3 that burn two precursors' ligands, the mean absolute error was 5.53 eV (8.9% of the mean size) in rev-vdW-DF2, 4.46 (7.1%) in r²SCAN+rVV10, 5.67 (9.1%) in optB88-vdW and 4.88 (7.8%) in RPBE. So rev-vdW-DF2 missed our pass mark (the same).", "Against 15 barriers of small molecules on Ru, Rh, Ir and NiAl, derived from measurements (three are those of functionals that match molecular beams, one of them RPBE), the mean absolute error was 0.41 eV (46% of the mean size) in rev-vdW-DF2, 0.50 (55%) in r²SCAN+rVV10, 0.35 (39%) in optB88-vdW and 0.16 (18%) in RPBE. On average rev-vdW-DF2 put the 7 from the gas 0.56 eV (77%) too low, the 5 splittings on the surface 0.29 eV (31%) too low and the 3 recombinations 0.28 eV (22%) too high. In rev-vdW-DF2, 29 differences between them of over 0.2 eV (0.87 on average) were 58% off, and 86% had the right sign. So rev-vdW-DF2 missed our pass mark (0.2 eV and 25%, with differences under 50% off and 85% right in sign). RPBE met it. Trends between faces are barely tested. No measured case had a halogen, a precursor or a large ligand, or was on Mo or a silicide.", "Against 9 binding energies of H, O and small molecules on Ru, Rh and Ir, derived from measurements, the mean absolute error was 0.33 eV (29% of the mean size) in rev-vdW-DF2, 0.49 (43%) in r²SCAN+rVV10, 0.33 (29%) in optB88-vdW and 0.29 (25%) in RPBE. In rev-vdW-DF2, all of them were too strong. RPBE's error is mostly that of NH₃ and two alkanes, which it binds too weakly or not at all. In rev-vdW-DF2, 7 differences between them of over 0.2 eV (0.61 on average) were 25% off, and 100% had the right sign. So rev-vdW-DF2 missed our pass mark (0.2 eV and 25%, with differences under 50% off and 85% right in sign). Trends between faces are barely tested. No measured case had a halogen, a precursor or a large ligand, or was on Mo or a compound."], "this_network": {"fragments": 44, "steps": {"with a saddle": 71, "with no saddle on their lowest proposed path": 2, "with an estimated top": 2, "dropped, since a fragment of theirs falls apart by itself": 1}, "layers": 11}, "how_steps_are_given": "Each functional's list is the reaction energy and the barrier (electronic, in eV), and log10 of the rate constant per second at 200, 300 and 400 °C. All are for the bare face, and count from reactants that lie apart, so crowding changes them. A rate is the constant times each reactant's coverage, and a landing's is for one site at its dose's pressure. The bonds and the prefactor are rev-vdW-DF2's, and the prefactor goes with the electronic barrier at 300 °C. The lists of fastest steps rank only scissions, chosen transfers and desorption, and not additions or most other reverse steps, which may be faster.", "cycle": {"simulation": "rev-vdW-DF2's at 75 °C", "outcome": "unlimited growth", "its last cycle's balance for each Ir atom, to two figures, without traces but with side reactions, which an endless supply of gas can make huge": "IrH(CO)4(g) + 5.5 HCOOH(g) → Ir(s) + 5.4 CO2(g) + 4 CO(g) + 5.9 H2(g)", "route": "One closed route along that cycle's net flows, for one unit of Ir. Others run beside it, so its net reaction needn't be the balance. On balance this route takes up no HCOOH.", "net": {"reaction": "IrH(CO)4(g) → Ir(s) + 4 CO(g) + 1/2 H2(g)", "electronic energy, and free energy at 200, 300 and 400 °C with each gas at 1 bar, in eV": {"rev-vdW-DF2": [2.59, 0.12, -0.35, -0.81], "r²SCAN+rVV10": [2.79, 0.32, -0.15, -0.61], "optB88-vdW": [2.49, 0.02, -0.45, -0.91], "RPBE": [2.6, 0.12, -0.34, -0.81]}, "agreement": "The functionals agree on the sign at 300 °C, where they differ by up to 0.30 eV, or 93% of its mean size.", "by_other_methods": {"about": "Enthalpy at 298 K, partly from measurement. The gases and the solid's free atoms are in each method, in Gaussians, with rev-vdW-DF2's vibrations. The atoms condense by their elements' measured enthalpies of sublimation (CRC Handbook, 2000), and a compound forms from its elements in rev-vdW-DF2. It has no spin–orbit coupling, whose lowering of a heavy atom would put deposition further downhill. No rate or simulation uses it. Against the tabulated enthalpies of 12 reductions of gaseous halides and oxides by H₂, the mean absolute error was 0.46 eV (20% of the mean size) in ωB97M-V, 0.55 (23%) in ωB97M(2) and 0.35 (15%) in CCSD(T). So ωB97M-V missed our pass mark (0.5 eV and 15%). On the 26 reactions by which the slabs' methods were checked, the mean absolute error was 0.72 eV (21% of the mean size) in ωB97M-V, 0.85 (25%) in ωB97M(2) and 0.32 (9.4%) in CCSD(T). On the 3 that burn ligands, the mean absolute error was 1.68 eV (2.7% of the mean size) in ωB97M-V, 1.68 (2.7%) in ωB97M(2) and 0.32 (2.1%) in CCSD(T) (on the 1 that gave a value). No scored case had Rh or Ir.", "enthalpy_at_25_°C_eV": {"CCSD(T)": 1.64, "ωB97M-V": 1.5, "ωB97M(2)": 2.29}}}, "doses": [{"dose": "IrH(CO)4", "sum": "IrH(CO)4(g) → Ir(s) + 4 CO(g) + 1/2 H2(g)", "steps": [{"step": "IrH(CO)4(g) → IrH(CO)2* + 2 CO*", "note": "No minimum was found for IrH(CO)4*, whose pieces stand for it.", "rev-vdW-DF2": [-4.91, 0.0, 3.7, 3.6, 3.6], "r²SCAN+rVV10": [-5.63, 0.0, 3.7, 3.6, 3.6], "optB88-vdW": [-4.89, 0.0, 3.7, 3.6, 3.6], "RPBE": [-3.58, 0.0, 3.7, 3.6, 3.6]}, {"step": "IrH(CO)2* + CO* → IrH(CO)3*", "rev-vdW-DF2": [0.48, 0.5, 7.1, 8.0, 8.7], "r²SCAN+rVV10": [0.54, 0.56, 6.4, 7.5, 8.2], "optB88-vdW": [0.51, 0.51, 7.0, 8.0, 8.6], "RPBE": [0.57, 0.57, 6.4, 7.4, 8.2], "bonds_at_the_saddle": "Ir–C 2.43 Å", "log10_prefactor": 12.4}, {"step": "IrH(CO)3* → Ir(CO)3* + H*", "rev-vdW-DF2": [-0.15, 0.12, 12.3, 12.5, 12.7], "r²SCAN+rVV10": [-0.14, 0.14, 12.1, 12.3, 12.5], "optB88-vdW": [-0.17, 0.12, 12.3, 12.5, 12.6], "RPBE": [-0.15, 0.12, 12.3, 12.5, 12.7], "bonds_at_the_saddle": "Ir–H 2.63 Å", "log10_prefactor": 13.6}, {"step": "Ir(CO)3* → Ir(CO)2* + CO*", "rev-vdW-DF2": [-0.28, 0.08, 12.1, 12.2, 12.3], "r²SCAN+rVV10": [-0.33, 0.08, 12.0, 12.2, 12.3], "optB88-vdW": [-0.31, 0.05, 12.4, 12.5, 12.6], "RPBE": [-0.39, 0.05, 12.4, 12.5, 12.6], "bonds_at_the_saddle": "Ir–C 2.45 Å", "log10_prefactor": 12.9}, {"step": "Ir(CO)2* → Ir(CO)* + CO*", "rev-vdW-DF2": [-0.04, 0.29, 9.3, 9.8, 10.2], "r²SCAN+rVV10": [-0.11, 0.22, 10.0, 10.4, 10.7], "optB88-vdW": [-0.03, 0.3, 9.2, 9.7, 10.1], "RPBE": [0.04, 0.43, 7.8, 8.6, 9.2], "bonds_at_the_saddle": "Ir–C 2.98 Å", "log10_prefactor": 12.4}, {"step": "Ir(CO)* → Ir* + CO*", "rev-vdW-DF2": [0.11, 0.48, 7.4, 8.2, 8.8], "r²SCAN+rVV10": [0.08, 0.45, 7.6, 8.4, 9.0], "optB88-vdW": [0.12, 0.52, 6.9, 7.9, 8.5], "RPBE": [0.26, 0.73, 4.7, 6.0, 7.0], "bonds_at_the_saddle": "Ir–C 2.27 Å", "log10_prefactor": 12.4}, {"step": "CO* → CO(g)", "times": "4", "rev-vdW-DF2": [2.18, 2.18, -6.5, -2.7, 0.0], "r²SCAN+rVV10": [2.43, 2.43, -9.2, -4.8, -1.8], "optB88-vdW": [2.13, 2.13, -6.0, -2.3, 0.4], "RPBE": [1.8, 1.8, -2.5, 0.7, 2.9], "log10_prefactor": 16.5}, {"step": "2 H* → H2*", "times": "1/2", "rev-vdW-DF2": [0.96, 1.01, 4.0, 6.0, 7.3], "r²SCAN+rVV10": [1.18, 1.19, 2.2, 4.4, 6.0], "optB88-vdW": [0.88, 0.95, 4.7, 6.5, 7.8], "RPBE": [0.77, 0.93, 4.9, 6.7, 7.9], "bonds_at_the_saddle": "H–H 0.76 Å", "log10_prefactor": 14.9}, {"step": "H2* → H2(g)", "times": "1/2", "rev-vdW-DF2": [0.05, 0.05, 11.1, 11.0, 11.0], "r²SCAN+rVV10": [0.06, 0.06, 11.0, 10.9, 10.9], "optB88-vdW": [0.06, 0.06, 11.0, 10.9, 10.9], "RPBE": [-0.02, 0.0, 11.8, 11.6, 11.5], "log10_prefactor": 11.4}, {"step": "Ir* → Ir(s)", "reaction_energy_eV": {"rev-vdW-DF2": -1.83, "r²SCAN+rVV10": -1.93, "optB88-vdW": -1.73, "RPBE": -1.72}}]}]}, "competing_reactions": {"fastest_steps_of_each_reactant_and_ligand": {"HCOOH*": [{"step": "HCOOH* → HCOO* + H*", "rev-vdW-DF2": [-0.62, 0.39, 10.0, 10.5, 10.9], "r²SCAN+rVV10": [-0.78, 0.41, 9.8, 10.3, 10.7], "optB88-vdW": [-0.63, 0.37, 10.2, 10.7, 11.0], "RPBE": [-0.43, 0.43, 9.6, 10.2, 10.6], "bonds_at_the_saddle": "O–H 1.61 Å", "log10_prefactor": 14.0}, {"step": "HCOOH* → HCOOH(g)", "rev-vdW-DF2": [0.74, 0.74, 9.2, 10.4, 11.3], "r²SCAN+rVV10": [0.96, 0.96, 6.8, 8.5, 9.6], "optB88-vdW": [0.75, 0.75, 9.0, 10.3, 11.2], "RPBE": [0.06, 0.06, 13.0, 13.1, 13.1], "log10_prefactor": 16.9}, {"step": "HCOOH* → HCO* + OH*", "rev-vdW-DF2": [0.11, 0.39, 7.9, 8.6, 9.0], "r²SCAN+rVV10": [0.0, 0.32, 8.6, 9.2, 9.6], "optB88-vdW": [0.12, 0.39, 7.9, 8.5, 9.0], "RPBE": [0.38, 0.68, 4.8, 6.0, 6.9], "bonds_at_the_saddle": "C–O 1.95 Å", "log10_prefactor": 12.0}], "CO*": [{"step": "CO* → CO(g)", "values": "as above"}, {"step": "CO* → C* + O*", "rev-vdW-DF2": [1.25, 3.12, -20.5, -14.8, -10.8], "r²SCAN+rVV10": [1.18, 3.24, -21.8, -15.9, -11.8], "optB88-vdW": [1.36, 3.23, -21.7, -15.8, -11.7], "RPBE": [1.66, 3.49, -24.5, -18.1, -13.6], "bonds_at_the_saddle": "C–O 1.82 Å", "log10_prefactor": 12.6}]}, "the_precursor_alone": {"about": "One dose and purge of the precursor on the clean face at 400 °C, in rev-vdW-DF2's simulation.", "gases_given_off_less_taken_up_per_nm2": {"CO(g)": 460000, "IrH(CO)4(g)": -120000, "H2(g)": 58000}, "left_on_each_nm2": {}, "one_of_its_routes": "IrH(CO)4(g) → Ir(s) + 4 CO(g) + 1/2 H2(g)", "steps": [{"step": "IrH(CO)4(g) → IrH(CO)2* + 2 CO*", "values": "as above"}, {"step": "IrH(CO)2* → Ir(CO)2* + H*", "rev-vdW-DF2": [0.05, 0.18, 10.9, 11.2, 11.4], "r²SCAN+rVV10": [0.06, 0.18, 10.9, 11.1, 11.4], "optB88-vdW": [0.02, 0.2, 10.7, 11.0, 11.2], "RPBE": [0.03, 0.31, 9.5, 10.0, 10.4], "bonds_at_the_saddle": "Ir–H 2.36 Å", "log10_prefactor": 12.8}, {"step": "Ir(CO)2* → Ir(CO)* + CO*", "values": "as above"}, {"step": "Ir(CO)* → Ir* + CO*", "values": "as above"}, {"step": "CO* → CO(g)", "times": "4", "values": "as above"}, {"step": "2 H* → H2*", "times": "1/2", "values": "as above"}, {"step": "H2* → H2(g)", "times": "1/2", "values": "as above"}, {"step": "Ir* → Ir(s)", "values": "as above"}]}, "by_thermodynamics": {"about": "Each reactant's most favourable overall reaction by itself or with the film, whatever its rate, among the calculated solids and this network's gases, by rev-vdW-DF2's free energy at 300 °C.", "IrH(CO)4": {"reaction": "IrH(CO)4(g) → Ir(s) + 7/4 C(s) + 2 CO2(g) + 1/4 CH4(g)", "electronic energy, and free energy at 200, 300 and 400 °C with each gas at 1 bar, in eV": {"rev-vdW-DF2": [-2.73, -2.99, -3.06, -3.13], "r²SCAN+rVV10": [-2.81, -3.07, -3.14, -3.21], "optB88-vdW": [-2.6, -2.86, -2.94, -3.01], "RPBE": [-2.0, -2.26, -2.33, -2.4]}, "agreement": "The functionals agree on the sign at 300 °C, where they differ by up to 0.81 eV, or 28% of its mean size."}, "HCOOH": {"reaction": "HCOOH(g) → 3/4 CO2(g) + 1/4 CH4(g) + 1/2 H2O(g)", "electronic energy, and free energy at 200, 300 and 400 °C with each gas at 1 bar, in eV": {"rev-vdW-DF2": [-0.48, -0.78, -0.84, -0.9], "r²SCAN+rVV10": [-0.51, -0.81, -0.87, -0.93], "optB88-vdW": [-0.5, -0.8, -0.86, -0.92], "RPBE": [-0.62, -0.92, -0.98, -1.04]}, "agreement": "The functionals agree on the sign at 300 °C, where they differ by up to 0.14 eV, or 16% of its mean size."}}, "decomposition_in_the_gas": {"method": "Single points in Gaussian bases in our DFT code, on PBE0-D3(BJ) structures, for the single steps that a search with the learned potential OrbMol-v2 found likeliest. Saddles have transition-state theory's rates, and bonds that break without one a ceiling, from rejoining at every collision. The rates are for 10 Pa of the vapour in 100 Pa of N2, and are forward ones alone, so less is lost where the products rejoin. Surfaces, chains and routes of several steps aren't counted, and can be far faster. Against 5 measured rates of silanes' and aluminium alkyls' eliminations at high pressure, the rates were off by a mean factor of 18.1 in ωB97M-V, 19.8 in PBE0-D3(BJ) and 86.0 in r²SCAN-D4. As free-energy barriers, in ωB97M-V, 8 differences between them of over 0.2 eV (0.68 on average) were 29% off, and 100% had the right sign. So ωB97M-V missed our pass mark (tenfold, with differences under 50% off and 85% right in sign). No transition metal's rate was checked, nor the slowing at low pressure. These rates aren't in the simulation.", "IrH(CO)4": {"fastest_at_400_°C": "IrH(CO)4 → IrH(CO)3 + CO", "log10 of a ceiling on the calculated channels' forward rate per second at 200, 300 and 400 °C": {"ωB97M-V": [4.3, 5.4, 6.0], "PBE0-D3(BJ)": [3.1, 4.5, 5.4], "r²SCAN-D4": [2.6, 4.2, 5.2], "ωB97M(2)": [3.8, 5.0, 5.8], "CCSD(T)": [4.7, 5.6, 6.1]}}, "HCOOH": {"fastest_at_400_°C": "HCOOH → H2O + CO", "log10 of the calculated channels' forward rate per second at 200, 300 and 400 °C": {"ωB97M-V": [-18.4, -13.1, -9.4], "PBE0-D3(BJ)": [-18.0, -12.8, -9.1], "r²SCAN-D4": [-16.7, -11.7, -8.2], "ωB97M(2)": [-18.3, -13.0, -9.3], "CCSD(T)": [-18.4, -13.1, -9.3]}}}}, "simulated_growth": {"about": "Simulated every 25 °C. Growth is the metal's atoms a nm² in the last cycle, and counts from 0.15. It's unlimited, as in chemical vapour deposition, if it's over 30 or if a dose of the precursor by itself still deposits over a quarter as much after 200 to 1,900 s of it, on the shared steps, which lack any traps or routes that this cycle's add. That deposit may then still be changing, by tenfold or more. What one reactant deposits otherwise is named at about that share, and etching is a net loss of the metal. Such rates assume an endless supply of gas. Self-limited growth needn't be saturated, since the cycle may clear the residues that stop a reactant by itself. A window is where growth is self-limited, the metal's share of the deposit is within 9 at.% of the film's, the precursor doesn't go on depositing with its residues, and no foreign solid is named. One is named only if it's favoured at the end of every dose (in unlimited growth, of the precursor's), among the elements and the incomplete set of compounds, nearly all binary, that were calculated. The face also has to hold over one atom a nm² of each of its foreign elements, even if only in whole ligands, so a solid may be favoured within a window too. Of several, the one that gains most for each of its atoms is named, though another may be more stable. Where the cycles swing, and no solid passes that test in all of them, one that passes it in over half of them is named. All four functionals put every checked deposition from a halide, a carbonyl or RuO4 too far uphill, by about half of its enthalpy's mean size, so a lack of growth, or etching, may be false even where they agree.", "doubt": "The precursor's carbon has no sink in the model's main runs, so any that stays shuts the face, and limits the growth by assumption. A lack of deposition by the precursor alone, or a window's upper end, is therefore no sign that it's stable. In the other limit, if its carbon can also become graphite with no barrier, which may be too easy, the precursor alone first goes on depositing at 75 °C in rev-vdW-DF2. Only bare C atoms and chains become graphite, so any other fragments can jam the face, and delay that by over 100 K. At 100 °C in r²SCAN+rVV10 the cycles don't settle, but swing, and their mean is given. Such swings need the model's uniform layer, and may not be real.", "rev-vdW-DF2": {"outcomes": {"50 °C": "no growth of Ir", "75 to 100 °C": "unlimited growth", "125 to 450 °C": "unlimited growth, with solid C favoured", "475 to 650 °C": "unlimited growth"}, "°C": [100, 150, 200, 250, 300, 350, 400], "Ir in a cycle": [4.5, 88, 1800, 20000, 120000, 120000, 120000], "Ir from the precursor alone, with no sink for its carbon": [3.6, 88, 1800, 20000, 120000, 120000, 120000], "Ir from the precursor alone, if its residues can form solids, and its carbon graphite, with no barrier": [3.6, 88, 1800, 20000, 120000, 120000, 120000], "C left in broken ligands by its first dose": [0, 0, 0, 0, 0, 0, 0], "at_50_°C_where_the_cycles_give_no_growth": {"left_on_each_nm2": {"Ir(CO)3*": 3.0, "H*": 0.86, "CO*": 0.32}, "most_limiting_step": "CO* → CO(g), in the dose and purge of IrH(CO)4. Its barrier on the bare face is 2.18 eV. Made ten times faster both ways, it raises the growth a few cycles later from 0.096 to 0.37, the most of 8 tried that pile up no residue. Over the last 20 of 200 more cycles the mean growth is 0.37 with that haste, and 0.096 without."}}, "r²SCAN+rVV10": {"outcomes": {"50 to 75 °C": "no growth of Ir", "100 to 575 °C": "unlimited growth, with solid C favoured", "600 to 650 °C": "unlimited growth"}, "°C": [100, 150, 200, 250, 300, 350, 400], "Ir in a cycle": [2.2, 15, 310, 4200, 34000, 120000, 120000], "Ir from the precursor alone, with no sink for its carbon": [1.9, 15, 310, 4200, 34000, 120000, 120000], "Ir from the precursor alone, if its residues can form solids, and its carbon graphite, with no barrier": [1.9, 15, 310, 4200, 34000, 120000, 120000], "where_the_layer_swings_from_cycle_to_cycle_so_that_the_last_ones'_mean_is_given": "100 °C", "C left in broken ligands by its first dose": [0, 0, 0, 0, 0, 0, 0], "at_75_°C_where_the_cycles_give_no_growth": {"left_on_each_nm2": {"H*": 3.3, "Ir(CO)3*": 2.7, "CO*": 0.91, "IrH(CO)3*": 0.12}, "most_limiting_step": "CO* → CO(g), in the dose and purge of IrH(CO)4. Its barrier on the bare face is 2.43 eV. Made ten times faster both ways, it raises the growth a few cycles later from 0.086 to 0.55, the most of 8 tried that pile up no residue. Over the last 20 of 200 more cycles the mean growth is 0.58 with that haste, and 0.086 without."}}, "optB88-vdW": {"outcomes": {"50 °C": "no growth of Ir", "75 to 100 °C": "unlimited growth", "125 to 450 °C": "unlimited growth, with solid C favoured", "475 to 650 °C": "unlimited growth"}, "°C": [100, 150, 200, 250, 300, 350, 400], "Ir in a cycle": [6.8, 160, 3100, 32000, 130000, 120000, 120000], "Ir from the precursor alone, with no sink for its carbon": [6.0, 160, 3100, 32000, 130000, 120000, 120000], "Ir from the precursor alone, if its residues can form solids, and its carbon graphite, with no barrier": [6.0, 160, 3100, 32000, 130000, 120000, 120000], "C left in broken ligands by its first dose": [0, 0, 0, 0, 0, 0, 0], "at_50_°C_where_the_cycles_give_no_growth": {"left_on_each_nm2": {"Ir(CO)3*": 2.9, "H*": 0.51, "CO*": 0.38, "Ir(CO)2*": 0.2}, "most_limiting_step": "Ir(CO)* → Ir* + CO*, in the dose and purge of HCOOH. Its barrier on the bare face is 0.52 eV. Made ten times faster both ways, it raises the growth a few cycles later from 0.13 to 0.44, the most of 8 tried that pile up no residue. Over the last 20 of 200 more cycles the mean growth is 0.44 with that haste, and 0.13 without. It makes a bare adatom, which real growth may not need."}}, "RPBE": {"outcomes": {"50 °C": "no growth of Ir", "75 to 650 °C": "unlimited growth"}, "°C": [100, 150, 200, 250, 300, 350, 400], "Ir in a cycle": [5.0, 110, 2100, 23000, 120000, 120000, 120000], "Ir from the precursor alone, with no sink for its carbon": [3.5, 110, 2100, 23000, 120000, 120000, 120000], "Ir from the precursor alone, if its residues can form solids, and its carbon graphite, with no barrier": [3.5, 110, 2100, 23000, 120000, 120000, 120000], "C left in broken ligands by its first dose": [0, 0, 0, 0, 0, 0, 0], "at_50_°C_where_the_cycles_give_no_growth": {"left_on_each_nm2": {"Ir(CO)2*": 3.7, "H*": 0.08, "CO*": 0.053}, "most_limiting_step": "Ir(CO)* → Ir* + CO*, in the dose and purge of IrH(CO)4. Its barrier on the bare face is 0.73 eV. Made ten times faster both ways, it raises the growth a few cycles later from 0.058 to 0.18, the most of 6 tried that pile up no residue. Over the last 20 of 200 more cycles the mean growth is 0.18 with that haste, and 0.058 without. It makes a bare adatom, which real growth may not need."}}, "rev-vdW-DF2, if every adsorbate crowds every other": {"50 °C": "no growth of Ir", "75 to 150 °C": "unlimited growth", "175 to 250 °C": "unlimited growth, with solid C favoured", "275 to 650 °C": "unlimited growth"}}, "one_simulated_cycle": {"about": "Cycle 44 of rev-vdW-DF2's simulation at 75 °C, on each nm². Only the largest amounts are given.", "doses": [{"dose": "IrH(CO)4", "gases_given_off_less_taken_up": {"CO(g)": 5.3, "IrH(CO)4(g)": -1.3, "H2(g)": 0.74}, "left_after_its_purge": {"Ir(CO)3*": 2.4, "CO*": 1.9, "H*": 0.63, "Ir(CO)2*": 0.056}}, {"dose": "HCOOH", "gases_given_off_less_taken_up": {"HCOOH(g)": -7.2, "CO2(g)": 7.2, "H2(g)": 7.1, "H2O(g)": 0.013, "CO(g)": 0.0091}, "left_after_its_purge": {"CO*": 3.6, "Ir(CO)3*": 1.9, "H*": 0.78}}]}, "simulated_window_up_to_400_°C": {"rev-vdW-DF2": "none", "r²SCAN+rVV10": "none", "optB88-vdW": "none", "RPBE": "none", "agreement": "No functional has one.", "rev-vdW-DF2, if every adsorbate crowds every other": "none"}}